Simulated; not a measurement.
{"property": "capture of carriers at a defect's level", "host": "silicon", "formula": "Si", "space_group": "Fd-3m", "defect": "a vacancy of Si", "symbol": "v_Si", "level": "(+1/0)", "series": ["Capture at the levels of v_Si in silicon", "Capture at the (+1/0) level of v_Si in silicon, alone and with a neighbouring defect", "Capture at the (+1/0) level of defects on a site of Si in silicon", "Capture at the (+1/0) level of a vacancy on a group-IV site, in several hosts"], "method": "Every value is calculated by DFT, and not measured, in our plane-wave PAW DFT code. Each is under its method's name: the screened hybrid HSE06; DD-r²SCAN, which is r²SCAN with a share of 1/ε∞ = 0.089 of unscreened exact exchange; the middle-range hybrid HISS; or plain r²SCAN, whose gap is too narrow. The cell has 216 sites, on r²SCAN's lattice, with a shifted 2×2×2 k-mesh and smooth cutoffs centred on 300 eV (HSE06, DD-r²SCAN, HISS and r²SCAN). Each charge's start came from a search of many sites, shapes and spins in r²SCAN and HSE06, on an earlier build. HSE06 relaxed those starts. To find two states that a downhill path joins, one charge's structure is then given the other charge and relaxed. Each method relaxed both states at those spins, and followed each along the line through the minima, with closed shells kept unpolarised. Lower electronic states were searched for at both minima's structures, and not at the other points. The points take a looser SCF tolerance than the default, which moved a test's energy by under 0.2 meV. Where the carrier leaves its orbital on the defect, the difference of the two curves is extended as a straight line. Levels have Kumagai and Oba's correction (Phys. Rev. B 89, 195205), and count from that method's own band edges. Cross-sections follow Alkauskas, Yan and Van de Walle (Phys. Rev. B 90, 075202), on each method's anharmonic curves. All take HSE06's electron–phonon coupling with the bands within 26 meV of the edge, uncorrected for the cell's charge, and a point charge's Sommerfeld factor at HSE06's harmonic mean mass. That analysis is by our own code. There is no spin–orbit coupling, dispersion term, vibrational entropy or narrowing of the gap by vibrations.", "lab_check": {"result": "This kind missed most of the marks that were set before it was compared with measurements. Only its levels passed. The figures are HSE06's, mostly for Si, Ge and GaN, and no gate oxide or silicon nitride was checked.", "levels": "Passed in HSE06 and DD-r²SCAN, and missed in the other two. 55 of 57 were found, and missed by 0.13 eV on average (10% of the gap), and by up to 0.67. DD-r²SCAN's missed by 0.13, HISS's by 0.18 and r²SCAN's by 0.28. Differences within a host missed by 0.14 eV, which is 90% of their mean size, though those over 0.2 eV had the right sign in 93% of pairs. The only three in oxides (Ga₂O₃ and ZnO) were all about 0.4 eV too shallow (34 to 71% of their depth). HSE06's gaps of GaN and AlN are 8% too narrow, and the other hybrids' 5 to 16% too wide. Oxides' gaps may be further off.", "relaxation_energies": "Missed. 20 were too large by 0.17 eV on average (53% of the measured mean), as an offset and not a factor, and the other hybrids' were larger still. In GaN about 0.07 eV of that comes from how the measured ones are defined. Changes within a host were good to 28%, and those over 0.1 eV had the right sign in 96% of pairs. Ten phonon energies were 37% too low, largely as they leave out the ions beyond the cell.", "light": "Missed. All 16 energies were too low, by 0.45 eV on average (17%; DD-r²SCAN's missed by 12% and HISS's by 11%) and by up to 1.3 in ZnO, though changes over 0.2 eV within a host all had the right sign. Ten widths in GaN were within 11% on average, but their order was unreliable.", "cross_sections": "Missed badly. 30 of 44 got a value. The 16 that release under three times their relaxation energy were off by a median factor of 10, and by up to 10⁵. The other 14 were off by a median factor of about 6,000, and by up to 10¹⁰ or more, nearly all too low, as were all 7 at attractive centres.", "barriers": "Missed. The cross-sections' own had a value for only 11, which missed by 0.02 eV on average, or as much as their size. Of the 16 classical barriers on the curves, 8 were under 0.1 eV, and the rest were 0.12 to 2.3 eV. So a high barrier or a small cross-section here doesn't show that the real capture is slow."}, "known_error": "A random sample, of 69 levels of 25 defects, was repeated in HSE06 in a cell about twice as large, at one k-point. In gaps over 2 eV the levels moved by 0.3% of the gap on average, the relaxation energies by 1.5% of their mean and the barriers by 5% of theirs. In narrower gaps those were 1.3%, 7% and 27%, the last mostly in a few cases. Cross-sections typically moved under twofold, but at worst by over 10⁵ (in Ge). By the later, fuller set of those repeats, about one in nine distances between the minima, and one in seven Huang–Rhys factors, moved by 10% or more. Searching 26 crossings in all coordinates changed their barriers by about 20% of their mean, and lowered 5 by over 0.1 eV. In a small cell, VASP's HSE06 repeated 172 sums of the two relaxation energies to 0.3% of their mean in the wider gaps, and to 0.5% in the narrower. In one more it ended in another electronic state, and was 55% higher. A barrier that rests on an extended curve is rough. Searching 61 defects again, with three times the random moves, found a lower state at 7 of their 183 stable charges (4%).", "definitions": "Q is the mass-weighted distance along the straight line from the higher charge's minimum (x = 0) to the lower's (x = 1). A charge's relaxation energy is its energy at the other's structure above its own minimum. Its phonon energy is from the cell's curvature along Q about that minimum, and its Huang–Rhys factor counts the phonons in its relaxation. A barrier on the curves is the least classical energy at which the two states meet, with the carrier at its band's edge. Tunnelling or a crossing off the line can make a real activation energy far lower, and a repulsive centre's field adds to it. Marcus's is (released − λ)²/4λ, for the mean relaxation energy λ, where the two are within twofold. A capture is inverted if it releases more than the final charge's relaxation energy. Light's energies are vertical ones, between the level and that band's edge. They're given where they lie in the gap and both charges keep the carrier on the defect, and don't show that it glows. A width is at half height, for a Gaussian. It takes one vibration along the line for all those in the cell, and so is narrower than they would give wherever soft and stiff ones both take part. A cross-section is for direct capture by many phonons alone, into one final structure, and is the coefficient over √(3kT/m), with the density-of-states mass. It leaves out capture through excited or hydrogen-like states, other vibrations, Auger capture and light, so a real one can be far larger. The carrier is taken to be in its band, though many oxides trap holes by themselves. A host's atom between the sites, with an empty site beside it, has sometimes just swung aside by about 1 Å, with its bonds whole. A small v is a vacancy.", "notes_with_values_in_HSE06_unless_they_name_another_method": ["Some of these results are doubtful; see the notes after them."], "band_gap_eV": {"HSE06": 1.14, "DD-r²SCAN": 1.15, "HISS": 1.42, "r²SCAN": 0.77}, "level_above_valence_band_eV": {"HSE06": 0.15, "DD-r²SCAN": 0.24, "HISS": 0.52, "r²SCAN": 0.04}, "distance_between_the_minima_u½Å": {"HSE06": 5.78, "DD-r²SCAN": 5.37, "HISS": 6.06, "r²SCAN": 4.95}, "longest_move_of_an_atom_Å": {"HSE06": 0.44, "DD-r²SCAN": 0.39, "HISS": 0.48, "r²SCAN": 0.35}, "states": [{"charge": 1, "net_spin_μB": 1, "structure_in_HSE06": "A 4-fold site of Si is empty.", "relaxation_is_a_rough_one_from_an_extended_curve_in": "HSE06, DD-r²SCAN, HISS and r²SCAN", "relaxation_energy_eV": {"HSE06": 0.32, "DD-r²SCAN": 0.34, "HISS": 0.6, "r²SCAN": 0.26}, "phonon_energy_meV": {"HSE06": 14, "DD-r²SCAN": 15, "HISS": 17, "r²SCAN": 12}, "Huang_Rhys_factor": {"HSE06": 23.0, "DD-r²SCAN": 23.0, "HISS": 36.0, "r²SCAN": 21.0}}, {"charge": 0, "net_spin_μB": 0, "structure_in_HSE06": "A 4-fold site of Si is empty.", "relaxation_energy_eV": {"HSE06": 0.59, "DD-r²SCAN": 0.5, "HISS": 0.61, "r²SCAN": 0.33}, "phonon_energy_meV": {"HSE06": 15, "DD-r²SCAN": 14, "HISS": 15, "r²SCAN": 13}, "Huang_Rhys_factor": {"HSE06": 38.0, "DD-r²SCAN": 36.0, "HISS": 41.0, "r²SCAN": 25.0}}], "electron_capture": {"reaction": "v_Si(+1) + e⁻ → v_Si(0)", "centre": "attractive", "energy_released_eV": {"HSE06": 0.99, "DD-r²SCAN": 0.91, "HISS": 0.9, "r²SCAN": 0.73}, "barrier_rests_on_an_extended_curve_in": "HSE06, DD-r²SCAN and HISS", "barrier_on_the_curves_eV": {"HSE06": 0.21, "DD-r²SCAN": 0.22, "HISS": 0.05, "r²SCAN": "not found, as the level stops moving"}, "Marcus's_barrier_eV": {"HSE06": 0.15, "DD-r²SCAN": 0.14, "HISS": 0.03, "r²SCAN": 0.16}, "emitted_light_eV": {"HSE06": 0.4, "DD-r²SCAN": 0.41, "HISS": 0.28, "r²SCAN": 0.4}, "its_width_at_0_K_eV": {"HSE06": 0.14, "DD-r²SCAN": 0.14}, "no_cross_section": "No usable electron–phonon coupling was obtained."}, "hole_capture": {"reaction": "v_Si(0) + h⁺ → v_Si(+1)", "centre": "neutral", "energy_released_eV": {"HSE06": 0.15, "DD-r²SCAN": 0.24, "HISS": 0.52, "r²SCAN": 0.04}, "barrier_rests_on_an_extended_curve_in": "HSE06, DD-r²SCAN, HISS and r²SCAN", "barrier_on_the_curves_eV": {"HSE06": 0.04, "DD-r²SCAN": 0.01, "HISS": 0.01, "r²SCAN": 0.05}, "Marcus's_barrier_eV": {"HSE06": 0.05, "DD-r²SCAN": 0.02, "HISS": 0.0, "r²SCAN": 0.05}, "absorbed_light_that_frees_the_carrier_eV": {"HSE06": 0.74, "DD-r²SCAN": 0.74, "HISS": 1.13, "r²SCAN": 0.38}, "no_cross_section": "No usable electron–phonon coupling was obtained."}, "agreement_between_methods": {"the_level_lies": {"in the gap's lower half": "HSE06, DD-r²SCAN, HISS and r²SCAN"}, "the_lower_barrier_on_the_curves_is": {"the hole's": "HSE06 and DD-r²SCAN", "neither, within 0.05 eV or both too high": "HISS"}, "the_electron's_capture_is": {"inverted": "HSE06, DD-r²SCAN, HISS and r²SCAN"}, "the_hole's_capture_is": {"not inverted": "HSE06, DD-r²SCAN, HISS and r²SCAN"}, "range_of_λ_among_the_hybrids_as_percent_of_its_mean": 38}, "atoms_in_HSE06": {"orbital_that_takes_the_carrier": "By Löwdin's projections at x = 0.5 and one k-point, which can make like atoms differ, it has 16% on Si4 (mostly p), 14% on Si2 (mostly p), 11% on Si3 (mostly p) and 10% on Si1 (mostly p), and 11% on the half of the atoms that is furthest from the defect.", "bonds_and_near_distances_that_change_most_Å_from_+1_to_0": ["Si1–Si4 3.792 → 2.986", "Si2–Si3 3.785 → 2.983", "Si1–Si2 3.853 → 3.561", "Si8–Si4 2.354 → 2.503", "Si7–Si3 2.355 → 2.503", "Si5–Si2 2.365 → 2.503", "Si6–Si1 2.365 → 2.503", "Si5–Si10 2.377 → 2.433", "Si9–Si6 2.377 → 2.433"], "shortest_distances_between_a_vacancy's_neighbours_Å": ["Si–Si 3.79 → 2.98 (3.85 in the perfect crystal)", "Si–Si 3.79 → 2.99 (3.85 in the perfect crystal)", "Si–Si 3.78 → 3.56 (3.85 in the perfect crystal)", "Si–Si 3.79 → 3.56 (3.85 in the perfect crystal)", "Si–Si 3.84 → 3.56 (3.85 in the perfect crystal)", "Si–Si 3.85 → 3.56 (3.85 in the perfect crystal)"], "columns": "atom | place at x = 0, in Å from the defect's middle | move to x = 1, in Å | moments at x = 0 and 1, in μB", "nearest_atoms": ["Si1 | -1.36 -1.28 1.36 | -0.07 0.22 -0.31 | 0.34 0.00", "Si2 | 1.36 -1.28 -1.36 | 0.07 0.22 0.31 | 0.34 0.00", "Si3 | 1.36 1.36 1.36 | 0.08 -0.30 -0.30 | -0.06 0.00", "Si4 | -1.36 1.36 -1.36 | -0.07 -0.31 0.30 | -0.06 0.00", "Si5 | 0.01 -2.68 -2.69 | 0.04 0.16 0.17 | 0.03 0.00", "Si6 | 0.00 -2.68 2.69 | -0.04 0.16 -0.17 | 0.03 0.00", "Si7 | -0.04 2.69 2.70 | 0.08 -0.17 -0.18 | 0.00 0.00", "Si8 | 0.04 2.69 -2.70 | -0.08 -0.17 0.18 | 0.00 0.00", "Si9 | -1.36 -4.06 4.07 | 0.01 0.09 -0.09 | 0.02 0.00", "Si10 | 1.36 -4.06 -4.07 | -0.01 0.09 0.09 | 0.02 0.00"]}, "curves_in_HSE06": {"columns": "x | Q in u½Å | the cell's energy in eV above its own minimum, of v_Si(+1) | of v_Si(0). Brackets mark a point that the curve leaves out, as one charge's electrons are changing their state there or before it, and a dash one that wasn't obtained.", "points": ["-1.39 | -8.01 | 2.610 | –", "-1.05 | -6.06 | 1.408 | –", "-0.71 | -4.13 | 0.605 | –", "-0.59 | -3.40 | 0.394 | (1.010)", "0.00 | 0.00 | 0.000 | 0.588", "0.25 | 1.45 | 0.033 | 0.364", "0.50 | 2.89 | 0.092 | 0.179", "0.75 | 4.34 | 0.182 | 0.051", "1.00 | 5.78 | (0.271) | 0.000", "1.43 | 8.29 | (0.567) | 0.247", "1.64 | 9.49 | (0.982) | 0.662", "1.85 | 10.72 | (1.802) | 1.484", "2.03 | 11.76 | (3.014) | 2.699"]}, "host_crystal": {"primitive_cell_Å": ["0.0000 2.7221 -2.7221", "-2.7221 -2.7221 0.0000", "0.0000 2.7221 2.7221"], "supercell_matrix": [[-3, -6, -3], [-3, 0, 3], [-3, 0, -3]], "nearest_image_Å": 16.3, "means_over_directions_in_HSE06": {"optical_permittivity": 11.22, "static_permittivity": 11.2}, "masses_of_one_band_and_valley_in_HSE06": {"electron": {"density_of_states": 0.32, "harmonic_mean": 0.26}, "hole": {"density_of_states": 0.57, "harmonic_mean": 0.22}}}, "notes_on_the_results": {"notes_with_values_in_HSE06_unless_they_name_another_method": ["In the search for starts v_Si(0) had another spin within 0.1 eV, so its spin is undecided.", "At the other charge's structure v_Si(0) has a lower electronic state than the one whose values are given: by 0.41 eV in HSE06 (net spin 0 μB), 0.49 eV in DD-r²SCAN (net spin 0 μB), 0.74 eV in HISS (net spin 0 μB) and 0.24 eV in r²SCAN (net spin 0 μB).", "In HISS the curves leave out one or more points at or between the minima, from where the energy or slope breaks from their trend, so barriers beyond that are less sure.", "In r²SCAN the level stops moving along the line before it reaches the conduction band. An excited state, which an extended curve may follow, or other motions could still take it there, so this doesn't show that electrons are captured slowly.", "In r²SCAN the carrier changes its orbital on the defect between the minima. The curves keep to one orbital, so barriers beyond that change are less sure.", "Measurement finds a negative U here, which these values miss: (+2/+1) lies 0.13 eV above the valence band, and (+1/0) at 0.05 (Watkins and Troxell, Phys. Rev. Lett. 44, 593)."]}, "run_times": ["HSE06 relaxation and search for lower electronic states in our DFT code, 3 runs (215 atoms): 30 to 82 s each on one H200.", "HSE06 in our DFT code: both charges' relaxations, the points of both curves, and the searches for lower electronic states (215 atoms): 275 s on one H200.", "HSE06 relaxation of the perfect supercell, and band edges in the primitive cell, in our DFT code (216 atoms): 23 s on one H200.", "HSE06 electron–phonon couplings with the band edges in our DFT code (215 atoms): 136 s on one H200.", "DD-r²SCAN in our DFT code: both charges' relaxations, the points of both curves, and the searches for lower electronic states (215 atoms): 368 s on one H200.", "DD-r²SCAN relaxation of the perfect supercell, and band edges in the primitive cell, in our DFT code (216 atoms): 19 s on one H200.", "HISS in our DFT code: both charges' relaxations, the points of both curves, and the searches for lower electronic states (215 atoms): 314 s on one H200.", "HISS relaxation of the perfect supercell, and band edges in the primitive cell, in our DFT code (216 atoms): 29 s on one H100.", "r²SCAN in our DFT code: both charges' relaxations, the points of both curves, and the searches for lower electronic states (215 atoms): 1,713 s on 32 vCPUs (AMD EPYC).", "r²SCAN relaxation of the perfect supercell, and band edges in the primitive cell, in our DFT code (216 atoms): 36 s on 32 vCPUs (AMD EPYC)."]}